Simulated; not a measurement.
{"formula": "EuF3", "space_group": "Pnma", "property": "relaxed structure and ground state", "method": {"name": "BEEF-vdW", "program": "VASP 6.6.1", "in_general": "The crystal is relaxed with density functional theory in VASP, a plane-wave PAW code, using BEEF-vdW, a nonlocal van der Waals functional that was trained on molecules, solids and surfaces, with spin. DFT starts from a learned potential's guess (PET-MAD or PET-OMat) where that lies near the starting structure, and from the starting structure too where the guess goes far. A few collinear magnetic orders are tried wherever a moment survives, and the relaxation keeps the starting symmetry unless such an order lowers it. All this is at 0 K, for perfectly ordered crystals, without zero-point energy, spin–orbit coupling or a Hubbard U. VASP gives the energies, forces and stresses, and our own optimiser moves the atoms and the cell, with the stress corrected for the finite cutoff.", "caveats": ["The ground state's runs didn't search the filling of the open d or f shell, so a state of lower energy, perhaps with a gap, may have been missed."]}, "notes": ["Eu's 4f electrons are in the valence. Functionals often place such levels poorly, and we haven't tested BEEF-vdW on them."], "caution": "Some of these results are doubtful; see the notes after them.", "values": {"volume_Å3_per_atom": 14.43, "density_g_per_cm3": 6.01, "formation_energy_eV_per_atom": -3.656, "band_gap_eV": 0.06, "least_direct_gap_eV": 0.07, "magnetic_order": "antiferromagnetic", "net_spin_moment_μB_per_formula_unit": 0.0, "largest_atomic_spin_moment_μB": 5.96}, "structure": {"cell": {"a": 6.468, "b": 7.138, "c": 5.002}, "sites": [["Eu", "4c", 0.1377, 0.25, 0.035], ["F", "4c", 0.4635, 0.25, 0.8661], ["F", "8d", 0.1584, 0.5646, 0.8467]], "relaxed_in": "BEEF-vdW", "starting_structure": "a measured one from the Crystallography Open Database", "before_relaxation": {"space_group": "Pnma", "cell": {"a": 6.616, "b": 7.013, "c": 4.392}, "sites": [["Eu", "4c", 0.135, 0.25, 0.063], ["F", "4c", 0.478, 0.25, 0.924], ["F", "8d", 0.171, 0.565, 0.893]]}}, "measured": ["Measured at an unlisted temperature: a = 6.616 Å, b = 7.013 Å and c = 4.392 Å (Journal of Alloys and Compounds 347, 1, 2002; COD 1532444). The relaxed volume is 13.3% larger. In the measured cell, the relaxed fractional coordinates put every atom within 0.28 Å of its measured place."], "notes_on_the_results": {"notes": ["Relaxed EuF₃: space group Pnma, 16 atoms in the primitive cell, 14.43 Å³ per atom, 6.01 g/cm³", "Neighbours: Eu has 8 F at 2.27 to 2.44 Å [1 more F at 3.20 Å]. F1 has 2 Eu at 2.27 and 2.30 Å (141° apart). F2 has 3 Eu (1 at 2.40, 1 at 2.43 and 1 at 2.44 Å). The shortest Eu–Eu distance is 3.88 Å.", "Formation energy: −3.656 eV per atom, from distorted bcc Eu (space group Cmme, antiferromagnetic in BEEF-vdW) and F₂ molecules.", "A moment of about 6 μB marks Eu as trivalent, or nearly so. The real trivalent ion has no moment in its ground state, since its orbital moment, which is left out here, cancels its spin. Functionals also tend to put its one empty majority-spin 4f level too low, which can make a gap far too narrow.", "Magnetism: antiferromagnetic, with no net moment. Spins are parallel out to 3.88 Å, and opposed in half of the Eu–Eu pairs at 4.00 Å and in none at 4.31 Å. The spins form (010) layers 3.6 Å apart, two up and two down. The pairs that F bridges at over 140° are Eu–F–Eu at 4.31 Å (141°), all parallel; and Eu–F–Eu at 4.59 Å (141°), half opposed. The moments within atomic spheres, whose radii are about 0.4 of each atom's shortest bond and so grow with it, are Eu ±5.96, F1 ±0.06, F2 ±0.02 μB.", "This is the lowest state found from 19 collinear starts. On the structure relaxed from parallel spins, rougher runs with fewer k-points give the states these energies in meV per Eu, by the share of Eu–Eu pairs that are opposed: this order (none at 3.92 Å, half at 4.00 Å, none at 4.33 Å, half at 4.61 Å and none at 5.08 Å), −7.6; all at 3.92 Å, half at 4.00 Å, none at 4.33 Å, half at 4.61 Å and all at 5.08 Å, −2.6; parallel, 0; half at 3.92 Å, half at 4.00 Å, half at 4.33 Å, half at 4.61 Å and none at 5.08 Å, +1.6; all at 3.92 Å, none at 4.00 Å, all at 4.33 Å, all at 4.61 Å and none at 5.08 Å, +11.7. With each relaxed and with the full k-points, this state lies 9.5 meV per Eu below parallel spins. The list leaves out further states, from +2.9 up.", "This order strains the crystal by up to 0.3% and shifts atoms by up to 0.01 Å, which is averaged out in the structure above.", "Band gap (BEEF-vdW): 0.06 eV, indirect. The least direct gap is 0.07 eV. That is in the zone of the magnetic cell, which is twice as large as the crystal's primitive cell and folds its bands."], "on_the_method": {"caveats": ["A moment of about 6 μB marks Eu as trivalent, or nearly so. The real trivalent ion has no moment in its ground state, since its orbital moment, which is left out here, cancels its spin. Functionals also tend to put its one empty majority-spin 4f level too low, which can make a gap far too narrow."]}}, "run_times": {"this_calculation": ["VASP, BEEF-vdW single point, 27 runs (spin-polarised): from 2.1 min (16 atoms, 24 k-points, light settings) to 2.7 h (32 atoms, 32 k-points, light settings) on 32 vCPUs, summing to 13 h.", "The learned potential PET-OMat, finite-difference Hessian to precondition DFT's relaxation, 5 runs: from 11 s (16 atoms) to 20 s (32 atoms) on 4 vCPUs, summing to 64 s.", "VASP, BEEF-vdW relaxation, 6 runs (spin-polarised): from 34 min (16 atoms, 192 k-points, 4 steps) to 9.2 h (32 atoms, 48 k-points, 22 steps) on 32 vCPUs, summing to 14 h.", "VASP, BEEF-vdW relaxation, unfinished (32 atoms, 60 k-points, spin-polarised): 10 h on 32 vCPUs (AMD EPYC).", "VASP, BEEF-vdW single point with band energies, 2 runs (32 atoms, 96 k-points, spin-polarised): 50 min (bands at 91 k-points) and 61 min (bands at 140 k-points) on 32 vCPUs (Intel Xeon).", "Together these used 1252 vCPU-hours."]}}